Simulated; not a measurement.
{"property": "adsorption energy", "adsorbate": "MeOH", "adsorbate_name": "methanol", "adsorbate_formula": "CH4O", "surface": "bare wurtzite ZnO(10-10)", "series": ["Adsorption of water and the alcohols, ROH, on bare wurtzite ZnO(10-10), changing the group R", "Adsorption of MeOH on the bare nonpolar faces of hexagonal semiconductors, changing the compound", "Adsorption of MeOH on bare oxides, changing the oxide", "Adsorption of MeOH on wurtzite ZnO(10-10), changing how the surface is ended"], "definition": "The energy of the slab with one adsorbate, less those of the relaxed clean slab and the free adsorbate, so that a negative one means binding. It has no zero-point, thermal or spin–orbit term.", "method": "Plane-wave PAW DFT, with a dipole correction and Gaussian smearing of 0.01 eV, extrapolated to none. r²SCAN+rVV10 relaxed the slabs at a cutoff of 570 eV with the Γ point. rev-vdW-DF2, RPBE-D3, HSE06-D3 and ωB97M-V are self-consistent single points on those structures, at 510 eV (570 for ωB97M-V). D3 is the dftd3 library's, with zero damping for RPBE and Becke–Johnson damping for HSE06. The free adsorbate is in a box, at Γ. The DFT code's cutoffs are the middle of a smooth edge, and its single points have its search for lower electronic states. The slab's runs have no spin, and that with the adsorbate was tested for a magnetic state.", "slab": "The slab was cut from the bulk crystal, with 4 bilayers, of which the lowest 2 are held. Its back is bare and relaxed. Its cell has 64 Zn and 64 O, and one adsorbate on one side, which is 0.75 per nm².", "search": "The learned potential PET-MAD with D3 proposed poses from 80 starts and 48 further moves. DFT took a few steps in 8 trials, and went on to relax 3. The search was for the whole molecule, and didn't look for its reactions, whose products may lie much lower. Starts were put in contact, so a barrier may lie between the gas and a structure here.", "known_errors": "Against 25 measured energies of small molecules on bare MgO, TiO₂ and ZnO, r²SCAN+rVV10 passed our check. It missed them by 0.12 eV on average (20% of their mean), always binding too strongly, and changes between like cases by 0.08 eV (23%). The other methods' errors in the energies were 9% in rev-vdW-DF2, 17% in RPBE-D3, 24% in HSE06-D3 and 19% in ωB97M-V. In 76 adsorptions of molecules on silicon and, less often, its oxide and nitride, mostly weak ones, the mean differences from our values corrected to CCSD(T) were 8% (0.05 eV) for r²SCAN+rVV10, 10% for rev-vdW-DF2, 12% for ωB97M-V, 15% for RPBE-D3 and 17% for HSE06-D3. In 70 random cases, two searches that were at least as thorough as this one differed by over 0.05 eV in five (by up to 1.2 eV, or about 50%), and in a sixth only one of them found a minimum with the molecule whole. So a lower structure is missed in a few per cent or more. In 25 cases, 1.3 to 2 times the area moved the energy by 0.02 eV on average (1%), and 0.19 at most. In 27 cases on nine crystalline faces, a slab half as thick again moved it by 0.01 eV on average (1%) and 0.08 at most, but on rutile TiO₂(110) the thickness moved it by up to 0.3 eV (12%).", "adsorption_energy_eV": {"r²SCAN+rVV10": -1.44, "rev-vdW-DF2": -1.28, "RPBE-D3": -1.32, "HSE06-D3": -1.35, "ωB97M-V": -1.39}, "agreement": "The 5 functionals agree on the sign. They span 0.16 eV, or 11% of r²SCAN+rVV10's value.", "log10_of_the_desorption_rate_per_s": {"about": "Only an estimate, which takes the binding energy for the barrier. Its prefactor of 1e15 per second is assumed, and could be off by two or three powers of ten. Each 0.1 eV of error in the energy is about another, and r²SCAN+rVV10 mostly binds too strongly, so the true rate is probably higher, and may lie outside the range. A reaction may come first.", "150 °C": {"r²SCAN+rVV10": -2, "range_over_the_functionals": [-2, 0]}, "300 °C": {"r²SCAN+rVV10": 2, "range_over_the_functionals": [2, 4]}}, "in_r²SCAN+rVV10": {"geometry": {"about": "A bond here is a distance within 0.4 Å of the sum of two covalent radii, or 0.3 Å with H.", "binding": "Its O is bonded to 1 Zn of the surface. It donates 1 hydrogen bond.", "bonds_to_the_surface": {"adsorbate O (which had bonds to 1 C and 1 H) to surface Zn (which had bonds to 3 O)": {"ang": [2.03], "bond_index_ICOBI": [0.19]}}, "hydrogen_bonds_ang": [{"adsorbate O–H···O": 1.57}], "height_of_its_lowest_O_over_the_outermost_O_ang": 1.56, "its_most_changed_bonds_free_and_adsorbed_ang": {"O–H": [[0.96, 1.017]], "C–O": [[1.42, 1.436]], "C–H": [[1.095, 1.091], [1.088, 1.09], [1.095, 1.096]]}, "angles_free_and_adsorbed_deg": {"at its bonded O": [[108.1], [108.6]]}, "largest_move_in_the_slab_but_for_H_ang": {"Zn": 0.33}, "shortest_distance_to_its_periodic_images_ang": 8.64}, "parts_of_the_energy_eV": {"straining_the_slab": 0.25, "straining_the_adsorbate": 0.1, "joining_the_two_in_those_shapes": -1.79}, "rVV10's_term_within_the_whole_eV": -0.19, "bader_charges_e": {"net_on_the_adsorbate's_atoms": 0.02, "at_its_closest_bonds_before_and_after": {"adsorbate O (which had bonds to 1 C and 1 H)": [-1.11, -1.19], "surface Zn (which had bonds to 3 O)": [1.25, 1.3]}}, "dipole_of_the_free_adsorbate_debye": 1.6, "shift_of_the_vacuum_level_on_adsorption_eV": -0.32, "vibrations": {"about": "Harmonic and unscaled. The slab is fixed but for atoms bonded to the adsorbate (unless 6.5 or more times as heavy as their partner), so some modes are partly the slab's. The zero-point change is with all of it fixed. The adsorbed list has only modes with over 12% of their kinetic energy on the adsorbate. Modes against the surface are rough, and those under 100 cm⁻¹ aren't listed.", "free_per_cm": [3829, 3113, 3035, 2982, 1507, 1494, 1472, 1373, 1172, 1082, 1041, 301], "adsorbed_per_cm": [3107, 3072, 2987, 2726, 1532, 1496, 1487, 1465, 1179, 1177, 1040, 993, 373, 250, 239, 212, 168, 147, 137], "change_of_zero_point_energy_on_adsorption_eV": 0.06}, "structure": {"about": "In Å, from the slab's nearest atom, with z along the outward normal.", "cell_ang": [[12.903, 0.0, 0.0], [0.0, 10.392, 0.0], [0.0, 0.0, 26.0]], "adsorbate": ["C 1.28 2.06 2.34", "O 0.09 2.02 1.55", "H 1.11 1.56 3.29", "H 2.11 1.57 1.82", "H 1.53 3.11 2.53", "H 0.02 1.11 1.11"], "nearest_atoms_of_the_slab": ["O 0.00 0.00 0.00", "Zn 0.00 3.28 -0.04", "Zn 1.62 0.61 -0.91", "Zn -1.64 0.60 -0.88", "O 3.20 -0.02 -0.01", "O 1.60 2.56 -1.00", "O -1.60 2.56 -0.97", "Zn 3.21 3.38 -0.39", "Zn 0.00 -1.83 -0.35", "O 0.00 5.15 0.00", "O -3.22 -0.04 -0.02", "O 3.22 5.19 -0.02"]}}, "orbital_levels_from_the_vacuum_eV": {"about": "A thin slab's edges differ from a thick crystal's, and may be those of either face. An empty level within 1.2 eV of the vacuum is left out.", "r²SCAN+rVV10": {"clean_slab_over_the_whole_zone": {"highest_filled": -5.9, "lowest_empty": -4.64}, "free_adsorbate": {"highest_filled": -6.6}, "with_the_adsorbate_on_the_mesh": {"highest_filled": -5.58, "lowest_empty": -4.3, "shares_of_those_on_the_adsorbate": [0.0, 0.01]}}, "HSE06": {"clean_slab_over_the_whole_zone": {"highest_filled": -6.7, "lowest_empty": -4.16}, "free_adsorbate": {"highest_filled": -7.58}, "with_the_adsorbate_on_the_mesh": {"highest_filled": -6.4, "lowest_empty": -3.84, "shares_of_those_on_the_adsorbate": [0.0, 0.01]}}}, "runs_below": "They are those on the slab with its adsorbate, and any that ran out of memory. The references' had like inputs, and are left out with their warnings. The first steps were stopped after six on purpose, which the DFT code can call a failure.", "run_times": ["search for poses with the learned potential PET-MAD-S 1.6.0 and D3 (134 atoms): 1,469 s on 16 vCPUs (AMD EPYC).", "r²SCAN+rVV10 first steps from several poses in the DFT code, 2 runs (134 atoms): 331 to 393 s each on 8 vCPUs (AMD EPYC).", "r²SCAN+rVV10 relaxation, 3 runs (134 atoms): 109 to 160 s each on 8 vCPUs (AMD EPYC).", "r²SCAN+rVV10 forces at displaced structures, for vibrations, in the DFT code (134 atoms): 1,370 s on 8 vCPUs (AMD EPYC).", "r²SCAN+rVV10 single point (134 atoms): 235 s on 8 vCPUs (AMD EPYC).", "rev-vdW-DF2 and RPBE single points (134 atoms): 44 s on 8 vCPUs (AMD EPYC).", "HSE06 single point (134 atoms): 15 s on one H100.", "ωB97M-V single point (134 atoms): 24 s on one H200."]}